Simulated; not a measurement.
{"formula": "Er2NiAs2", "space_group": "P6_3/mmc", "property": "electric field gradients and quadrupole couplings", "method": {"name": "r²SCAN", "program": "our DFT code", "known_error": "In our tests on 74 crystals, 83 quadrupole couplings of various elements lay typically 10% from the measured ones, and within 25% four times in five, though small ones can be far off."}, "notes": ["The gradients are for atoms at rest. Vzz is the tensor's principal value of largest size. A coupling is the size of eQVzz/h, for the isotope's tabulated quadrupole moment Q (Stone, IAEA, INDC(NDS)-0833, 2021). A site's number counts its element's sites in the structure's order.", "The gradient at Ni is less sure than the known error says. In our repeats of gradients over 0.3 × 10²¹ V/m² that passed our other checks, our DFT code's and VASP's sizes differed by over a quarter at 17 of 48 sites of Ni and 12 of 44 of Ir, against 4% of all others.", "In our tests on five metals of lanthanides with 4f in the core, each relaxed in both codes, our DFT code's and VASP's gradients at atoms other than the lanthanide and Pt differed by up to a quarter, and small ones and their asymmetries by more.", "Any hyperfine field from the 4f moments of Er is left out.", "The remaining notes are on the crystal's structure and ground state.", "Er is calculated as trivalent, with its 4f electrons held in the core, so their moment and levels are left out. Its PAW file is pslibrary's, regenerated with an added f projector that was set by agreement with VASP."], "caution": "Some of these results are doubtful; see the notes after them.", "structure": {"cell": {"a": 4.049, "c": 14.034}, "sites": [["Er", "4f", "1/3", "2/3", 0.6175], ["Ni", "2b", 0, 0, 0.25], ["As", "2a", 0, 0, 0], ["As", "2c", "1/3", "2/3", 0.25]], "relaxed_in": "r²SCAN", "starting_structure": "a calculated one from the Materials Project"}, "values": {"sites": {"Er": {"Vzz_1e21_V_per_m2": null}, "Ni": {"Vzz_1e21_V_per_m2": 3.43, "asymmetry": 0.0, "isotope": "61Ni", "quadrupole_coupling_size_MHz": 13.4, "highest_NQR_line_MHz": 6.71}, "As1": {"Vzz_1e21_V_per_m2": 3.35, "asymmetry": 0.0, "Vzz_axis": "along c", "isotope": "75As", "quadrupole_coupling_size_MHz": 25.2, "highest_NQR_line_MHz": 12.6}, "As2": {"Vzz_1e21_V_per_m2": -4.15, "asymmetry": 0.0, "Vzz_axis": "along c", "isotope": "75As", "quadrupole_coupling_size_MHz": 31.2, "highest_NQR_line_MHz": 15.6}}}, "ground_state": {"method": "r²SCAN", "program": "our DFT code", "energy_above_hull_meV_per_atom": 27, "magnetic_order_without_4f_moments": "none"}, "notes_on_the_results": {"notes": ["In 10²¹ V/m², Vzz comes out as −1.37 (asymmetry 0.00) at Er. That isn't given as a value, since the 4f electrons are frozen as a round shell, which leaves out their own gradient.", "By Löwdin's projections, As1's p orbital along the axis of Vzz holds 1.32 electrons, and the two across it 1.36 each on average; As2's p orbital along the axis of Vzz holds 1.41 electrons, and the two across it 1.31 each on average. These counts move charge from anions to cations, so they compare only between sites with like neighbours, and to about 0.03 electron. In our tests an imbalance of under 0.2 electron followed the gradient poorly.", "At Ni, a coarser mesh of k-points may change the gradient by up to a quarter, or by 0.04 × 10²¹ V/m² where it is small."]}, "run_times": {"this_property": ["Our DFT code, r²SCAN single point with electric field gradients, 2 runs (10 atoms): 11 s (1,280 k-points) and 22 s (2,400 k-points) on 16 vCPUs (AMD EPYC).", "Our DFT code, r²SCAN single point (10 atoms, 576 k-points): 34 s on 4 vCPUs (AMD EPYC).", "Together these used 11 vCPU-minutes."]}}